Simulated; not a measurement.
{"step": "SiH3Br* → SiH2Br* + H*", "face": "tetragonal MoSi₂(110)", "about": "Part of a network of reactions for the thermal atomic layer deposition of MoSi2 on itself. The slab was cut from the crystal at rev-vdW-DF2's lattice (a = 3.215, c = 7.867 Å), and is 6.8 Å thick, with its lowest 50% of atoms held and Mo and Si outermost. In rev-vdW-DF2 its surface energy is 8% above that of the lowest face that was tried, (112), at chemical potentials midway between those of the film's equilibria with its two neighbouring solids. In rev-vdW-DF2's tests of this slab with Cl, CO and an adatom, a finer k-mesh than the energies' moved an energy of adsorption by up to 0.005 eV (0.2%), a wider cell (where the site was the same) by 0.007 eV (0.3%), and more held layers by 0.04 eV (2.1%), where the percentages are of those energies' mean size. The film is taken to be this form of the crystal, though it may grow in another, or be amorphous.", "method": "Plane-wave PAW DFT in our DFT code. rev-vdW-DF2 made the structures and vibrations, from starts that learned potentials proposed, and r²SCAN+rVV10, optB88-vdW and RPBE are single points on those structures. optB88-vdW is close kin to rev-vdW-DF2, so their agreement shows little, and RPBE has no dispersion, so it binds large fragments too weakly. A star marks what is adsorbed. Each fragment is alone in its cell on a clean face, where a film that grows is crowded and rough. Energies are electronic, with no zero-point energy unless they say so. The slab is Mo28Si56, with its lowest 42 atoms held, in a cell of 1.25 nm² by 22.5 Å, with a dipole correction. Its k-mesh is 2×2 shifted for structures and 3×3 for energies, which are extrapolated from a Gaussian smearing of 0.2 eV. Each energy had a search for lower electronic states. rev-vdW-DF2's also tested for a magnet, and the other methods have spin only where it found one. Wavenumbers are with the slab held still, so by the reduced mass the stretch of a bond to one of its atoms is too low, by up to about half where that atom is much the lighter. Reactants and products are each at their lowest found, and apart, from runs that aren't among those timed here. For a metal complex that any cycle doses, a whole silane, H2, O2, O3 and N2O, that is only among the forms in which it lands from the gas. Free molecules and solids were relaxed in rev-vdW-DF2 too, in cells and meshes of their own, and each method has one cutoff for them and the slab. Atoms count as bonded within 1.22 times the sum of their covalent radii plus 0.1 Å, and hollows of different stacking aren't told apart.", "search": "The learned potential PET-MAD began 18 scans and 40 guesses with the bonds half made, and refined the lowest, which it also tried at 24 other places. Another learned potential climbed from 32 copies of the lowest tops. DFT tried 3 of the lowest paths, and a lower one may exist. Moves between sites and conformers are taken to be faster than the step. One calculator jumped between all these structures, which is the likely cause of any warning on its trajectory's energy.", "known_errors": ["Against 15 barriers of small molecules on Ru, Rh, Ir and NiAl, derived from measurements (three are those of functionals that match molecular beams, one of them RPBE), the mean absolute error was 0.41 eV (46% of the mean size) in rev-vdW-DF2, 0.50 (55%) in r²SCAN+rVV10, 0.35 (39%) in optB88-vdW and 0.16 (18%) in RPBE. On average rev-vdW-DF2 put the 7 from the gas 0.56 eV (77%) too low, the 5 splittings on the surface 0.29 eV (31%) too low and the 3 recombinations 0.28 eV (22%) too high. In rev-vdW-DF2, 29 differences between them of over 0.2 eV (0.87 on average) were 58% off, and 86% had the right sign. So rev-vdW-DF2 missed our pass mark (0.2 eV and 25%, with differences under 50% off and 85% right in sign). RPBE met it. Trends between faces are barely tested. No measured case had a halogen, a precursor or a large ligand, or was on Mo or a silicide.", "A random 162 steps were searched again on PET-MAD alone, about three times as hard and from another seed. In rev-vdW-DF2 its top was over 0.1 eV lower (about 14% of a typical barrier) in 24, and that much higher in 11. Only 10 of the lower ones were converged saddles that lead to the products, and those were at most 0.5 eV lower.", "As a test of the program alone, VASP made r²SCAN+rVV10 single points on the same structures for 1099 steps of smaller fragments without spin. Its barriers differed from our DFT code's by a mean 0.004 eV (0.6% of their mean size), and by at most 0.03."], "outcome": "The top is a saddle that was converged on DFT's forces, with a negative curvature along its mode. DFT relaxations from its two sides gave the structures before and after it. Those could stop at 0.05 eV/Å, so either may be a shelf and no true minimum. The saddle's mode hardly changes the reacting Si–H distance, so it's mainly another motion, such as a turn, a slide or an approach to the slab.", "top_above_the_reactants_eV": {"r²SCAN+rVV10": 0.59, "optB88-vdW": 0.54, "RPBE": 0.55}, "top_above_the_free_molecule_eV": {"r²SCAN+rVV10": -1.22, "optB88-vdW": -1.16, "RPBE": -0.32, "signs": "agree"}, "reaction_energy_eV": {"rev-vdW-DF2": 0.11, "r²SCAN+rVV10": 0.16, "optB88-vdW": 0.07, "RPBE": 0.12, "range": "0.09 eV, 78% of their mean size (0.09 eV without RPBE)", "signs": "agree"}, "rates": {"about": "By transition-state theory, at kT/h over the highest in free energy of the top and the two sides, with no tunnelling, diffusion or count of equivalent paths. Where two fragments meet, a constant is per site, and is to be multiplied by both coverages. The adsorbate's atoms vibrate harmonically on a rigid slab, with imaginary modes and those under 50 cm⁻¹ raised to that, which understates the entropy of what is loosely bound.", "°C": [200, 300, 400], "forward": {"rev-vdW-DF2_zero_point_change_to_the_top_eV": -0.09, "rev-vdW-DF2_prefactor_over_the_top_at_300_°C_per_s": "9.1e+12", "log10_rate_constant_per_s": {"rev-vdW-DF2": [8.5, 9.3, 9.9], "r²SCAN+rVV10": [7.6, 8.6, 9.3], "optB88-vdW": [8.1, 9.0, 9.7], "RPBE": [8.0, 8.9, 9.6], "range": [0.9, 0.7, 0.6], "range_without_RPBE": [0.9, 0.7, 0.6]}}, "backward": {"rev-vdW-DF2_zero_point_change_to_the_top_eV": -0.03, "rev-vdW-DF2_prefactor_over_the_top_at_300_°C_per_s": "2.2e+12", "log10_rate_constant_per_s": {"rev-vdW-DF2": [8.4, 9.1, 9.6], "r²SCAN+rVV10": [8.1, 8.8, 9.4], "optB88-vdW": [7.6, 8.4, 9.0], "RPBE": [8.0, 8.8, 9.3], "range": [0.8, 0.7, 0.6], "range_without_RPBE": [0.8, 0.7, 0.6]}}, "from_the_gas": {"about": "Of an ideal gas that is trapped at every collision, and then either leaves or takes this step, on 15 sites a nm².", "collisions_per_site_and_s_at_10_Pa": [7700.0, 7000.0, 6400.0], "log10_chance_per_collision": {"rev-vdW-DF2": [0.0, 0.0, 0.0], "r²SCAN+rVV10": [0.0, 0.0, 0.0], "optB88-vdW": [0.0, 0.0, 0.0], "RPBE": [-0.2, -0.4, -0.7], "range": [0.2, 0.4, 0.7], "range_without_RPBE": [0.0, 0.0, 0.0]}}}, "in_rev-vdW-DF2": {"apart": {"SiH3Br*": "Si to 1 Mo; H to 1 Mo; Br to 1 Mo", "H*": "H to 1 Mo", "SiH2Br*": "Si to 1 Mo; Br to 1 Mo"}, "along_the_path": {"before": {"eV_against_the_top_on_the_structures_mesh": -0.5, "parting_Si1–H4_Å": 1.77, "bonded": "Si to 1 Mo; H to 1 Mo; Br to 1 Mo"}, "top": {"eV_against_the_top_on_the_structures_mesh": 0.0, "parting_Si1–H4_Å": 2.33, "bonded": "Si to 1 Mo and 2 Si; H to 1 Mo; Br to 1 Mo"}, "after": {"eV_against_the_top_on_the_structures_mesh": -0.9, "parting_Si1–H4_Å": 3.09, "bonded": "Si to 2 Mo and 2 Si; H to 1 Mo (×2); Br to 1 Mo"}}, "at_the_top": {"bonds_to_the_slab_Å": {"Si1–Mo(s)": [2.54], "Si1–Si(s)": [2.61, 2.89], "H4–Mo(s)": [1.75], "Br5–Mo(s)": [2.77]}, "own_bonds_Å": {"Si1–H2": 1.5, "Si1–H3": 1.55, "Si1–Br5": 2.61}, "bader_charge_e": -0.64, "bader_charges_e": {"Si1": 1.41, "H2": -0.61, "H3": -0.63, "H4": -0.29, "Br5": -0.52}, "work_function_eV": {"clean": 4.45, "with_it": 4.7}, "d_band_centre_of_the_bonded_atoms_when_clean_eV": -0.11, "largest_move_of_a_slab_atom_Å": 0.23, "wavenumbers_cm-1": "143i 54 76 118 168 241 277 336 371 560 639 893 1723 1759 2086", "structure_Å": "Si1 0.00 0.00 2.08; H2 0.35 0.43 3.48; H3 0.03 -1.54 2.20; H4 0.96 2.06 1.55; Br5 -2.57 -0.01 2.53; Si(s) 1.64 -1.12 -0.02; Si(s) -1.06 -0.65 -0.21; Mo(s) 0.66 1.30 0.01; Mo(s) -3.54 -0.10 -0.06"}}, "notes": ["Past the top further bonds part, to give SiH2* + Br* + H*, so the path doesn't end at the equation's products, and any backward rate follows only from detailed balance."], "doubts": ["Some of these results are doubtful; see the notes after them."], "notes_on_the_results": {"doubts": ["On PET-MAD the molecule broke as it landed in 15 of 40 tries, so it probably also has a faster way to split than this one."]}, "run_times": ["a search for a fragment's poses with the learned potential PET-MAD (89 atoms): 282 s on 16 vCPUs (AMD EPYC).", "a search for a step's saddles with the learned potential PET-MAD (89 atoms): 687 s on 16 vCPUs (AMD EPYC).", "rev-vdW-DF2 search for a saddle and its ends in our DFT code, with the learned potential PET-MAD choosing the steps, 2 runs (89 atoms): 189 to 1,455 s each on 16 vCPUs (AMD EPYC).", "rev-vdW-DF2 relaxation of a slab in our DFT code (84 atoms): 23 s on 16 vCPUs (AMD EPYC).", "rev-vdW-DF2 single point on a slab in our DFT code, with a search for lower electronic states, 3 runs (84 to 89 atoms): 35 to 429 s each on 16 vCPUs (AMD EPYC, Intel Xeon).", "r²SCAN+rVV10 single point on a slab in our DFT code, with a search for lower electronic states, 2 runs (84 to 89 atoms): 169 to 251 s each on 16 vCPUs (AMD EPYC, Intel Xeon).", "optB88-vdW single point on a slab in our DFT code, with a search for lower electronic states, 2 runs (84 to 89 atoms): 31 to 63 s each on 16 vCPUs (AMD EPYC, Intel Xeon).", "RPBE single point on a slab in our DFT code, with a search for lower electronic states, 2 runs (84 to 89 atoms): 58 to 101 s each on 16 vCPUs (AMD EPYC, Intel Xeon).", "searches for saddles and their ends with a learned potential, and not DFT (89 atoms): 15 s on one shared H100.", "rev-vdW-DF2 force constants of an adsorbate by finite differences in our DFT code (89 atoms): 742 s on 16 vCPUs (Intel Xeon)."]}